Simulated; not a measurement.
{"material": "amorphous Al₀.₅Hf₀.₅O₁.₀₇N₀.₄₆ on GaN", "family": "amorphous insulators on GaN and silicon carbide", "design": {"channel": "GaN", "host": "Al", "guest": "Hf", "share": 0.5, "nitrogen": 0.3}, "what": "band alignment of amorphous Al₀.₅Hf₀.₅O₁.₀₇N₀.₄₆ on GaN(0001)", "method": "The line-up is the mean of 10 stacks in r²SCAN, and the insulator's edges are the median of 6 vibrating cells in dielectric-dependent PBE0. All were quenched with the learned potential PET-MAD. The channel's edges are HSE06's, with spin–orbit coupling. The code is our DFT code, but for the channel's lattice and spin–orbit shift and the permittivity, which are VASP's. The interfaces are abrupt, with no interlayer. A stack has a gap if r²SCAN gives it over 0.3 eV at its one k-point. The others are averaged in, and the barriers are unsound if they are the majority. The optical permittivity is from r²SCAN in VASP.", "check_against_measurements": {"summary": "Barriers for holes were compared with 18 photoemission values from three groups, mostly of simple oxides on GaN. A change of insulator within one group's values was 0.63 eV off, against 1.03 eV for predicting no change, but among the metal oxides alone it was hardly better than predicting no change. Barriers for electrons failed the same check (1.6 eV off, no better than no change), and oxynitrides, the interface's own dipole and the other properties are unchecked.", "properties": {"barrier for holes": {"bar": "missed, with an error in a change of 0.63 eV, where 0.5 was allowed and predicting no change gives 1.03", "least_change_taken_as_resolved": "0.65 eV"}}, "failed": {"barrier for electrons": "an error in a change of 1.63 eV, against a bar of 0.50 and 1.60 for predicting no change"}}, "known_limit": "Against 12 measured cases on GaN and SiC, ten of this method's conduction edges were within about 0.8 eV, as often high as low. MgO's was about 3 eV too low, and that of an oxide of Al and Ti 1.5 eV too high. So a change in the barrier for electrons between insulators was no better than predicting none.", "caveats": ["By our own rule, a cell is partly crystallised if its cations' strongest Bragg peak is over half a perfect crystal's. Glassy ones have 0.15 to 0.4 of it, and some lie between.", "The hybrid's gaps of these glasses can miss those of real films by about 2 eV either way. Silica's is 9.9 eV against a measured 8.9 (Afanas'ev and Stesmans, 2000), and MgO's barriers on GaN are 2.3 eV for holes and 0.1 for electrons, against a measured 1.2 and 2.8 (Supardan and colleagues, 2019)."], "against_photoemission": "This very pair wasn't compared. In the check's Al₂O₃ on GaN, the insulator's conduction edge over the channel's valence edge is 0.13 eV above the median of 3 series of measurements (whose values span 0.8 eV), and the barrier for holes is within 0.1 eV of the median of 2 series of measurements (whose values span 0.8 eV). In the check's Al₀.₆₄Ti₀.₃₆O₁.₆₈ on GaN, the insulator's conduction edge over the channel's valence edge is 1.55 eV above one group's measured value, and the barrier for holes is 0.66 eV above one group's measured value. In the check's HfO₂ on GaN, the barrier for holes is 0.31 eV above the median of 2 series of measurements (whose values span 1.3 eV). Nitrogen moves the valence edge, and this design may miss by another amount.", "percent_of_stacks_with_a_gap": 100.0, "channel_gap_ev": 3.154, "values": {"electron_barrier_ev": 1.468, "hole_barrier_ev": 0.15, "insulator_gap_ev": 4.772, "density_g_cm3": 6.771, "optical_permittivity": 4.158}, "standard_errors_of_sampling": {"electron_barrier_ev": 0.131, "hole_barrier_ev": 0.123, "insulator_gap_ev": 0.045, "density_g_cm3": 0.062, "optical_permittivity": 0.05}, "partly_crystallised_but_counted_with_the_rest": {"stacks": "0 of 10", "cells_of_the_glass": "0 of 6"}, "definitions": "The barrier for holes is the channel's valence edge less the insulator's, and that for electrons is the insulator's conduction edge less the channel's. By our own rule, the glass's valence edge passes over one filled level for every 20 anions, which in oxides usually puts it 0.2 to 0.7 eV under the highest, and with nitrogen can put it further. Its conduction edge passes over up to as many empty levels that are spread over fewer than ten atoms.", "run_times": ["r²SCAN and HSE06 on the channel's crystal in our DFT code (4 atoms): 11 s on 16 vCPUs (Intel Xeon).", "melt, quench and vibrations of the glass with PET-MAD, 6 runs (111 atoms): 2,237 to 5,123 s each on 4 vCPUs (AMD EPYC).", "r²SCAN relaxation of the glass in our DFT code, 6 runs (111 atoms): 168 to 415 s each on 16 vCPUs (AMD EPYC, Intel Xeon).", "levels of the glass in our DFT code, once with HSE06 and twice with dielectric-dependent PBE0, 6 runs (111 atoms): 306 to 1,129 s each on 16 vCPUs (AMD EPYC, Intel Xeon).", "melt and quench of the insulator on the channel with PET-MAD, 10 runs (297 atoms): 852 to 1,817 s each on 16 vCPUs (AMD EPYC, Intel Xeon).", "r²SCAN relaxation of the stack in our DFT code, 10 runs (387 atoms): 419 to 1,019 s each on 16 vCPUs (AMD EPYC, Intel Xeon)."]}